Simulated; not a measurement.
{"formula": "Sr3Cr2O7", "space_group": "I4/mmm", "property": "Bader charges", "method": {"name": "r²SCAN+U (U = 1 eV on Cr), with Bader's analysis of the density", "program": "our DFT code", "known_error": "In our tests on over 100 crystals, our DFT code's and VASP's mean charges of an element differed by 0.01 e in the median, and by about 0.3 e at most, in perchlorates, where our DFT code's match a calculation with all the electrons."}, "notes": ["Sites are numbered by element in the order of the structure's list, and are given only where an element's atoms differ by 0.05 e or more.", "A Bader charge is not an oxidation state: in a salt it's usually smaller, and in an alloy it also counts how the atoms share the space.", "Our own script averages the atoms' charges, and gives any maximum of the density on a bond between two like atoms of a non-metal or metalloid to those atoms.", "The remaining notes are on the crystal's structure and ground state.", "r²SCAN+U can choose the wrong magnetic order, or give one to a crystal that really has none."], "caution": "The crystal's structure or ground state is in some doubt; see the notes after the results.", "values": {"mean_charges_e": {"Sr": 1.6, "Cr": 2.07, "O": -1.28}, "charges_of_unlike_sites_e": {"O1": -1.2, "O2": -1.31, "O3": -1.28}, "mean_basin_volumes_Å3": {"Sr": 15.6, "Cr": 6.6, "O": 12.4}}, "structure": {"cell": {"a": 3.854, "c": 19.803}, "sites": [["Sr", "2a", 0, 0, 0], ["Sr", "4e", 0, 0, 0.1817], ["Cr", "4e", 0, 0, 0.4041], ["O", "2b", 0, 0, 0.5], ["O", "4e", 0, 0, 0.3088], ["O", "8g", 0, 0.5, 0.0949]], "relaxed_in": "r²SCAN+U (U = 1 eV on Cr)", "starting_structure": "a calculated one, made by putting other elements into a structure from the Materials Project or the Crystallography Open Database and relaxing it with the learned potential PET-OMat"}, "ground_state": {"method": "r²SCAN+U", "program": "our DFT code", "energy_above_hull_meV_per_atom": 14, "magnetic_order": "antiferromagnetic", "kind_of_order_is_decided_in_this_method": false}, "notes_on_the_results": {"notes": ["The remaining notes are on the crystal's structure and ground state.", "The magnetic order is undecided, since a last start reached a state below the one that is given, and no other orders were tried there.", "Relaxed from bonds that are long and short in turn from ion to ion, which the starting structure's symmetry forbids, the crystal reaches a state with opposed spins that lies 18.5 meV per Cr below the state that is given, with a gap of about 0.5 eV. That shifts atoms by up to 0.05 Å, and the gain includes any tilts or other moves that come with it. So it would distort, and the values are the undistorted crystal's.", "In our tests on oxides of tetravalent or pentavalent Cr, so narrow a gap in r²SCAN with a U was typically a quarter of HSE06's. So it may be several times too narrow, though the only one that we could set against measurement was too wide."]}, "run_times": {"this_property": ["Our DFT code, r²SCAN+U single point with Bader charges (24 atoms, 128 k-points, spin-polarised): 36 s on 16 vCPUs (AMD EPYC)."]}}